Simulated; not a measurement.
{"formula": "YMg", "space_group": "Pm-3m", "property": "the elastic constants, and the bulk, shear and Young's moduli", "method": {"name": "small strains, starting from the crystal as relaxed in revPBE", "program": "our DFT code", "run_in": "revPBE", "as_run": ["Our DFT code strained the relaxed crystal, in revPBE."], "in_general": "The cell is strained slightly along each independent direction, its atoms are relaxed, and the elastic constants are read from the stresses, in the ground state's own method and magnetic order. The moduli are Hill's means for a dense polycrystal at 0 K. They say how a perfect crystal gives at first, and nothing of when it yields or breaks. Our DFT code, VASP or ABINIT gives the forces and stresses, and our own scripts fit the constants to them. Outside our DFT code they also relax the atoms, and they correct VASP's stress for its cutoff."}, "notes": ["Our DFT code strained the relaxed crystal, in revPBE."], "caution": "Some of these results are doubtful; see the notes after them.", "structure": {"cell": {"a": 3.837}, "sites": [["Y", "1a", 0, 0, 0], ["Mg", "1b", 0.5, 0.5, 0.5]], "relaxed_in": "revPBE", "starting_structure": "a measured one from the Crystallography Open Database"}, "values": {"bulk_modulus_in_GPa": 40, "shear_modulus_in_GPa": 21, "Young's_modulus_in_GPa": 54}, "notes_on_the_results": {"notes": ["Elastic constants in GPa (atoms relaxed under strains of about 2%): C₁₁ = 52.1, C₁₂ = 34.5, C₄₄ = 37.6.", "A polycrystal, by Hill's mean: bulk modulus 40.4 GPa, shear modulus 21.2 GPa, Young's modulus 54.1 GPa, Poisson's ratio 0.28. The crystal is so anisotropic that the mean is only a rough guide, since Reuss's and Voigt's bounds put the shear modulus between 16.3 and 26.1 GPa."]}, "run_times": {"this_calculation": ["Our DFT code, revPBE relaxation in a fixed cell for the elastic constants, 2 runs (2 atoms, 21×21×21 k-mesh, 1 step): 3 to 4 s each on 16 vCPUs (AMD EPYC)."]}}